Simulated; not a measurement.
{"formula": "Tl6MgBr8", "space_group": "Fm-3m", "property": "Bader charges", "method": {"name": "r²SCAN+rVV10, with Bader's analysis of the density", "program": "our DFT code", "known_error": "In our tests on over 100 crystals, our DFT code's and VASP's mean charges of an element differed by 0.01 e in the median, and by about 0.3 e at most, in perchlorates, where our DFT code's match a calculation with all the electrons."}, "notes": ["Sites are numbered by element in the order of the structure's list, and are given only where an element's atoms differ by 0.05 e or more.", "A Bader charge is not an oxidation state: in a salt it's usually smaller, and in an alloy it also counts how the atoms share the space.", "Our own script averages the atoms' charges, and gives any maximum of the density on a bond between two like atoms of a non-metal or metalloid to those atoms.", "The values leave out spin–orbit coupling.", "The remaining notes are on the crystal's structure and ground state.", "Without spin–orbit coupling, the gap in r²SCAN+rVV10 of a halide of Tl or Pb is typically about 10% too narrow.", "With spin–orbit coupling a gap in r²SCAN+rVV10 is usually too narrow, so it needn't be nearer the real one than the gap without."], "structure": {"cell": {"a": 13.055}, "sites": [["Tl", "24d", 0, 0.25, 0.25], ["Mg", "4a", 0, 0, 0], ["Br", "8c", 0.25, 0.25, 0.25], ["Br", "24e", 0.2083, 0, 0]], "relaxed_in": "r²SCAN+rVV10", "starting_structure": "a calculated one, made by putting other elements into a structure from the Materials Project or the Crystallography Open Database and relaxing it with the learned potential PET-OMat"}, "values": {"mean_charges_e": {"Tl": 0.68, "Mg": 1.72, "Br": -0.72}, "charges_of_unlike_sites_e": {"Br1": -0.66, "Br2": -0.74}, "mean_basin_volumes_Å3": {"Tl": 33.0, "Mg": 6.2, "Br": 38.2}}, "ground_state": {"method": "r²SCAN+rVV10", "program": "our DFT code", "energy_above_hull_meV_per_atom": 56, "magnetic_order": "none"}, "notes_on_the_results": {"notes": ["The basins leave out 8% of the cell, where the density is under 0.001 electrons per bohr³."]}, "run_times": {"this_property": ["Our DFT code, r²SCAN+rVV10 single point with Bader charges (15 atoms, 4×4×4 k-mesh): 57 s on 4 vCPUs (Intel Xeon)."]}}